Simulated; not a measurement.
{"formula": "PrScO3", "space_group": "Pnma", "property": "the gap in a hybrid whose share of exact exchange follows the crystal's screening", "method": {"name": "a dielectric-dependent hybrid, starting from the crystal as relaxed in r²SCAN", "program": "dft", "run_in": "DD-r²SCANH", "in_general": "DD-r²SCANH is r²SCAN with a share 1/ε∞ of exact exchange at every range. Elements beyond Ni bring spin–orbit coupling, except beside some lanthanides. Zero-point motion, narrowing wide gaps by up to 1 eV, is omitted. Allowing for both, over 39 solids (Riemelmoser et al., 2026, Nat. Commun. 17, 8323) its mean error was 0.1 eV for gaps under 4.5 eV and 0.4 above. HSE06 rivals it only below 2 eV. The DFT code gives the permittivity and the levels, and our own scripts find the band edges among them.", "caveats": ["This hybrid has no fitted number, but its authors chose r²SCAN as its base by agreement with measured band gaps, and this crystal may have been among those compared.", "Our PAW files hold the 4f electrons of Pr in the core, as those of a trivalent ion, so its 4f moments and levels are left out unless a method treats that shell by name."]}, "notes": ["The DFT code calculated the crystal as relaxed in r²SCAN, with no atom moved, in the dielectric-dependent hybrid DD-r²SCANH, which here is r²SCAN with 21.9% exact exchange at every range.", "The 4f electrons of Pr are held in the core, so this is the gap between the other bands, and any 4f level inside it is missed. The hybrid's stated error wasn't measured on such crystals.", "The DFT code can't include spin–orbit coupling with that core."], "structure": {"cell": {"a": 5.812, "b": 8.054, "c": 5.618}, "sites": [["Pr", "4c", 0.0536, 0.25, 0.4855], ["Sc", "4a", 0, 0, 0], ["O", "4c", 0.4638, 0.25, 0.603], ["O", "8d", 0.2023, 0.5548, 0.7017]], "relaxed_in": "r²SCAN", "starting_structure": "a measured one from the Crystallography Open Database"}, "values": {"band_gap_by_DD-r²SCANH_in_eV": 6.94, "excess_of_the_least_direct_gap_over_the_band_gap_by_DD-r²SCANH_in_eV": 0, "electronic_permittivity_by_r²SCAN": 4.56}, "notes_on_the_results": {"notes": ["That share is the inverse of the electronic permittivity, which by perturbation theory in r²SCAN is 4.56, the mean of the principal values 4.43, 4.60 and 4.66.", "Band gap in DD-r²SCANH, without spin–orbit coupling: 6.94 eV, direct, at Γ."]}, "run_times": {"this_calculation": ["r²SCAN DFPT permittivity and Born charges with their ground state (20 atoms, 36 k-points, 144-point k-mesh for the field's response in a reduced basis): 86 s on 16 vCPUs (AMD EPYC).", "r²SCAN-based global hybrid single point with band energies (20 atoms, 24 k-points, bands at 6 k-points): 95 s on 16 vCPUs (AMD EPYC).", "Together these used 48 vCPU-minutes."]}}